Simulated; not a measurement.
{"step": "CH3C(CH2)CH2* → tmm* + H*", "abbreviations": {"tmm": "trimethylenemethane, C4H6"}, "face": "RuAl(100)", "about": "Part of a network of reactions for the thermal atomic layer deposition of RuAl on itself. The slab was cut from the crystal at rev-vdW-DF2's lattice (a = 2.993 Å), and is 8.8 Å thick, with its lowest 57% of atoms held and Al outermost. In rev-vdW-DF2 it had the lowest surface energy of 8 endings of 5 low-index faces that aren't polar, each in its smallest cell, at chemical potentials midway between those of the film's equilibria with its two neighbouring solids. In rev-vdW-DF2's tests of this slab with Cl, CO and an adatom, a finer k-mesh than the energies' moved an energy of adsorption by up to 0.02 eV (0.9%), a wider cell (where the site was the same) by 0.02 eV (0.9%), and more held layers by 0.02 eV (1.2%), where the percentages are of those energies' mean size.", "method": "Plane-wave PAW DFT in our DFT code. rev-vdW-DF2 made the structures and vibrations, from starts that learned potentials proposed, and r²SCAN+rVV10, optB88-vdW and RPBE are single points on those structures. optB88-vdW is close kin to rev-vdW-DF2, so their agreement shows little, and RPBE has no dispersion, so it binds large fragments too weakly. A star marks what is adsorbed. Each fragment is alone in its cell on a clean face, where a film that grows is crowded and rough. Energies are electronic, with no zero-point energy unless they say so. The slab is Al48Ru36, with its lowest 48 atoms held, in a cell of 1.07 nm² by 25 Å, with a dipole correction. Its k-mesh is 2×2 shifted for structures and 3×3 for energies, which are extrapolated from a Gaussian smearing of 0.2 eV. Each energy had a search for lower electronic states. rev-vdW-DF2's also tested for a magnet, and the other methods have spin only where it found one. Wavenumbers are with the slab held still, so by the reduced mass the stretch of a bond to one of its atoms is too low, by up to about half where that atom is much the lighter. Reactants and products are each at their lowest found, and apart, from runs that aren't among those timed here. Atoms count as bonded within 1.22 times the sum of their covalent radii plus 0.1 Å, and hollows of different stacking aren't told apart.", "search": "The learned potential PET-MAD began 18 scans and 40 guesses with the bonds half made, and refined the lowest, which it also tried at 24 other places. Another learned potential climbed from 32 copies of the lowest tops. DFT tried 3 of the lowest paths, and a lower one may exist. Moves between sites and conformers are taken to be faster than the step. One calculator jumped between all these structures, which is the likely cause of any warning on its trajectory's energy.", "known_errors": ["Against 15 barriers of small molecules on Ru, Rh, Ir and NiAl, derived from measurements (three are those of functionals that match molecular beams, one of them RPBE), the mean absolute error was 0.41 eV (46% of the mean size) in rev-vdW-DF2, 0.50 (55%) in r²SCAN+rVV10, 0.35 (39%) in optB88-vdW and 0.16 (18%) in RPBE. On average rev-vdW-DF2 put the 7 from the gas 0.56 eV (77%) too low, the 5 splittings on the surface 0.29 eV (31%) too low and the 3 recombinations 0.28 eV (22%) too high. In rev-vdW-DF2, 29 differences between them of over 0.2 eV (0.87 on average) were 58% off, and 86% had the right sign. So rev-vdW-DF2 missed our pass mark (0.2 eV and 25%, with differences under 50% off and 85% right in sign). RPBE met it. Trends between faces are barely tested. No measured case had a halogen, a precursor or a large ligand, or was on Mo or a silicide.", "A random 162 steps were searched again on PET-MAD alone, about three times as hard and from another seed. In rev-vdW-DF2 its top was over 0.1 eV lower (about 14% of a typical barrier) in 24, and that much higher in 11. Only 10 of the lower ones were converged saddles that lead to the products, and those were at most 0.5 eV lower.", "As a test of the program alone, VASP made r²SCAN+rVV10 single points on the same structures for 1099 steps of smaller fragments without spin. Its barriers differed from our DFT code's by a mean 0.004 eV (0.6% of their mean size), and by at most 0.03."], "outcome": "The top is a saddle that was converged on DFT's forces, with a negative curvature along its mode. DFT relaxations from its two sides gave the structures before and after it. Those could stop at 0.05 eV/Å, so either may be a shelf and no true minimum.", "top_above_the_reactants_eV": {"rev-vdW-DF2": 0.94, "r²SCAN+rVV10": 0.97, "optB88-vdW": 0.99, "RPBE": 1.1, "range": "0.16 eV, 16% of their mean size (0.05 eV without RPBE)"}, "reaction_energy_eV": {"rev-vdW-DF2": -0.06, "r²SCAN+rVV10": 0.15, "optB88-vdW": -0.15, "RPBE": -0.03, "range": "0.30 eV, of values near zero (0.30 eV without RPBE)", "signs": "differ"}, "rates": {"about": "By transition-state theory, at kT/h over the highest in free energy of the top and the two sides, with no tunnelling, diffusion or count of equivalent paths. Where two fragments meet, a constant is per site, and is to be multiplied by both coverages. The adsorbate's atoms vibrate harmonically on a rigid slab, with imaginary modes and those under 50 cm⁻¹ raised to that, which understates the entropy of what is loosely bound.", "°C": [200, 300, 400], "forward": {"rev-vdW-DF2_zero_point_change_to_the_top_eV": -0.17, "rev-vdW-DF2_prefactor_over_the_top_at_300_°C_per_s": "2.0e+12", "log10_rate_constant_per_s": {"rev-vdW-DF2": [4.1, 5.6, 6.6], "r²SCAN+rVV10": [3.7, 5.2, 6.3], "optB88-vdW": [3.5, 5.1, 6.2], "RPBE": [2.4, 4.1, 5.4], "range": [1.7, 1.5, 1.2], "range_without_RPBE": [0.6, 0.5, 0.4]}}, "backward": {"rev-vdW-DF2_zero_point_change_to_the_top_eV": -0.04, "rev-vdW-DF2_prefactor_over_the_top_at_300_°C_per_s": "1.2e+13", "log10_rate_constant_per_s": {"rev-vdW-DF2": [2.8, 4.6, 5.9], "r²SCAN+rVV10": [4.7, 6.2, 7.2], "optB88-vdW": [1.3, 3.4, 4.9], "RPBE": [1.5, 3.5, 5.0], "range": [3.4, 2.8, 2.3], "range_without_RPBE": [3.4, 2.8, 2.3]}}}, "in_rev-vdW-DF2": {"apart": {"CH3C(CH2)CH2*": "C to 1 Al (×2)", "tmm*": "C to 1 Al (×3)", "H*": "H to 1 Al"}, "along_the_path": {"before": {"eV_against_the_top_on_the_structures_mesh": -0.87, "parting_C8–H11_Å": 1.11, "bonded": "C to 1 Al (×2)"}, "top": {"eV_against_the_top_on_the_structures_mesh": 0.0, "parting_C8–H11_Å": 1.55, "bonded": "C to 1 Al (×2)"}, "after": {"eV_against_the_top_on_the_structures_mesh": -0.59, "parting_C8–H11_Å": 2.44, "bonded": "C to 1 Al (×2); H to 1 Ru"}}, "at_the_top": {"bonds_to_the_slab_Å": {"C1–Al(s)": [2.12], "C5–Al(s)": [2.12]}, "own_bonds_Å": {"C1–C4": 1.44, "C4–C5": 1.44, "C4–C8": 1.41}, "bader_charge_e": -1.42, "bader_charges_e": {"C1": -0.51, "C4": 0.01, "C5": -0.51, "C8": -0.17}, "work_function_eV": {"clean": 3.36, "with_it": 3.6}, "largest_move_of_a_slab_atom_Å": 0.23, "wavenumbers_cm-1": "1230i 98 115 136 220 352 362 415 433 563 642 674 717 845 861 885 958 966 1020 1044 1058 1084 1314 1332 1426 1436 1453 2962 2966 2976 3029 3030 3048", "structure_Å": "C1 0.00 0.00 2.34; H2 -0.05 -1.02 2.74; H3 -0.88 0.59 2.62; C4 1.27 0.66 2.55; C5 1.39 2.09 2.34; H6 0.50 2.67 2.62; H7 2.31 2.53 2.74; C8 2.44 -0.12 2.46; H9 2.39 -1.19 2.70; H10 3.41 0.34 2.70; H11 2.35 -0.06 0.91; Al(s) -0.15 -0.22 0.23; Al(s) 1.53 2.30 0.23"}}, "run_times": ["a search for a fragment's poses with the learned potential PET-MAD (95 atoms): 462 s on 16 vCPUs (AMD EPYC).", "a search for a step's saddles with the learned potential PET-MAD (95 atoms): 973 s on 16 vCPUs (AMD EPYC).", "rev-vdW-DF2 search for a saddle and its ends in our DFT code, with the learned potential PET-MAD choosing the steps (95 atoms): 681 s on 16 vCPUs (AMD EPYC).", "rev-vdW-DF2 relaxation of a slab in our DFT code (84 atoms): 28 s on 16 vCPUs (AMD EPYC).", "rev-vdW-DF2 single point on a slab in our DFT code, with a search for lower electronic states, 3 runs (84 to 95 atoms): 19 to 321 s each on 16 vCPUs (AMD EPYC).", "r²SCAN+rVV10 single point on a slab in our DFT code, with a search for lower electronic states, 2 runs (84 to 95 atoms): 89 to 147 s each on 16 vCPUs (AMD EPYC).", "optB88-vdW single point on a slab in our DFT code, with a search for lower electronic states, 2 runs (84 to 95 atoms): 38 to 42 s each on 16 vCPUs (AMD EPYC).", "RPBE single point on a slab in our DFT code, with a search for lower electronic states, 2 runs (84 to 95 atoms): 21 to 43 s each on 16 vCPUs (AMD EPYC).", "searches for saddles and their ends with a learned potential, and not DFT (95 atoms): 6 s on one shared H100.", "rev-vdW-DF2 force constants of an adsorbate by finite differences in our DFT code, 2 runs (95 atoms): 577 to 601 s each on 16 vCPUs (AMD EPYC)."]}